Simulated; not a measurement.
{"formula": "CaLa4Au5", "space_group": "P4/mmm", "property": "Mössbauer parameters", "of": {"nucleus": "197Au"}, "method": {"name": "r²SCAN", "program": "dft", "known_error": "Those of linear gold(I) were 11 to 38% too small, and those of square-planar gold(III) up to 1.9 mm/s off, most of all where the measured one is near zero."}, "notes": ["Spin–orbit coupling is left out, which can move the gradients at and beside Au. In our tests it moved some heavy elements' by next to nothing, and Bi's in Bi₂Se₃ by over half.", "The line was fitted to shifts from −1.47 to +2.45 mm/s, so one outside that range may be further off."], "caution": "Some of these results are doubtful; see the notes after them.", "structure": {"cell": {"a": 3.749, "c": 18.699}, "sites": [["Ca", "1a", 0, 0, 0], ["La", "2g", 0, 0, 0.1947], ["La", "2g", 0, 0, 0.3987], ["Au", "1d", 0.5, 0.5, 0.5], ["Au", "2h", 0.5, 0.5, 0.098], ["Au", "2h", 0.5, 0.5, 0.2975]], "relaxed_in": "r²SCAN", "starting_structure": "a calculated one from the Alexandria database"}, "values": {"sites": {"Au1": {"isomer_shift_mm_per_s": null, "quadrupole_splitting_mm_per_s": -0.12, "Vzz_1e21_V_per_m2": -1.15, "asymmetry": 0, "Vzz_axis": "along c"}, "Au2": {"isomer_shift_mm_per_s": null, "quadrupole_splitting_mm_per_s": -0.06}, "Au3": {"isomer_shift_mm_per_s": null, "quadrupole_splitting_mm_per_s": -0.08, "Vzz_1e21_V_per_m2": -0.75, "asymmetry": 0, "Vzz_axis": "along c"}}}, "ground_state": {"method": "r²SCAN", "program": "dft", "energy_above_hull_meV_per_atom": 60, "magnetic_order": "none"}, "notes_on_the_results": {"notes": ["The parameters are for atoms at rest. Velocities are for the γ ray of 77.3 keV. The splitting has the sign of eQVzz, for the ground level's tabulated quadrupole moment Q of +547 mb (Stone, IAEA, INDC(NDS)-0833, 2021). A site's number counts its element's sites in the structure's order.", "At Au1 the isomer shift comes out as +6.69 mm/s.", "At Au1, a coarser mesh of k-points changes the quadrupole splitting by 0.02 mm/s.", "At Au2 the isomer shift comes out as +6.65 mm/s.", "At Au2, a coarser mesh of k-points changes the quadrupole splitting by 0.02 mm/s.", "So its gradient, in 10²¹ V/m², isn't given as a value: Vzz = −0.53 along c and η = 0.", "At Au3 the isomer shift comes out as +6.67 mm/s.", "At Au3, a coarser mesh of k-points changes the quadrupole splitting by 0.02 mm/s.", "By Löwdin's projections in the DFT code, Au1's d orbitals hold 9.59 electrons, and dxy + dx²−y² − (dxz + dyz)/2 − dz² is 0.00, with z along the axis of Vzz; Au2's d orbitals hold 9.64 electrons, and dxy + dx²−y² − (dxz + dyz)/2 − dz² is −0.01, with z along the axis of Vzz; Au3's d orbitals hold 9.60 electrons, and dxy + dx²−y² − (dxz + dyz)/2 − dz² is 0.00, with z along the axis of Vzz. These counts move charge from anions to cations, so they compare only between sites with like neighbours, and to about 0.03 electron. A positive imbalance makes Vzz more positive, but uneven p orbitals, which aren't counted, often outweigh it.", "The isomer shift is against a source in Pt, from the density at the nucleus by a straight line that is fitted to the measured shifts of 12 sites. It misses those by nearly a fifth of their range, so the shift isn't given as a value."]}, "run_times": {"this_property": ["r²SCAN single point with electric field gradients (10 atoms, 1,452 k-points): 2.1 min on 4 vCPUs (Intel Xeon).", "r²SCAN single point with electric field gradients on a coarser k-mesh as a check (10 atoms, 864 k-points): 96 s on 4 vCPUs (Intel Xeon).", "r²SCAN single point (10 atoms, 507 k-points): 36 s on 4 vCPUs (Intel Xeon).", "Together these used 17 vCPU-minutes."]}}